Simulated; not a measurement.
{"title": "A matched pair for the selective deposition of Ru: RuO₄, with tBuCOOH as the inhibitor, on Cu(111) and on SiOCH", "precursor": "RuO₄ [ruthenium tetroxide]", "inhibitor": "tBuCOOH [pivalic acid]", "co-reactant": "H₂ [hydrogen]", "series": ["Selective deposition: RuO₄ [ruthenium tetroxide], after each inhibitor, on two surfaces. The first is bare Cu(111), and the second is methylated amorphous SiO₂ (a model of SiOCH), with 2.8 Si–CH₃ and 1.4 OH per nm²"], "method": "Plane-wave PAW DFT, on periodic slabs. Learned potentials quenched any glass and proposed the poses and paths, and r²SCAN+rVV10 refined the lowest, so it gives the structures, bond lengths and charges. The other functionals' energies are single points on those structures, with hybrids only where the slab has a gap. A lower pose or path may exist, and only a few sorts of first reaction were searched. On a layer those were up to three sorts at what is left of the surface, and one attack on the inhibitor.", "known_errors": "Such calculations failed our test of whether they predict a measured selectivity. A kinetic rule, which we fixed beforehand, turned their energies into a call of growth on one surface, on the other, or with no selectivity. It was right for 22 of 50 published cases (44%), where always saying “no selectivity” is right for 25. Of the 25 selective cases it got 6 and had 3 backwards, and it called 9 of the other 25 selective. Where all the functionals agreed it was right for 19 of 38. On 24 further cases it got 11, as does that same guess. This tests the slabs, the energies and that rule together, and says nothing of any one energy's accuracy. The simpler comparisons of rates that are given here weren't tested themselves, and neither they nor the methods' agreement should be read as a forecast of whether or where a film grows. Each surface is one small, ideal patch, which is taken to stay as it is. A rate is that of the most reactive site that was found, however scarce, so a face with few such sites can seem as reactive as one with many. Steps, grain boundaries, dirt, later reactions, the precursor's decomposition in the gas and the growth of nuclei are left out, so a ratio of first steps' rates isn't a film's selectivity. This method's transition states missed our check against measurements: r²SCAN+rVV10 put 18 of 19, mostly of small molecules on silicon and metals, lower against the gas than experiments do, and was off by 0.38 eV on average (76% of their mean size, or 3.7 decades in a rate at 250 °C), and rev-vdW-DF2 by 0.30 eV (59%). A second check judged r²SCAN+rVV10's mean errors by pass marks that we fixed beforehand. Its measurements are mostly of small molecules, and its desorptions mostly of weakly bound ones, near 200 K. The 55 free-energy barriers to desorption from metals were 22% off, mostly too high, which passes, but is no better than guessing one value for all (rev-vdW-DF2 was 30% off, mostly too low, and misses). Without Au and Ag r²SCAN+rVV10's error is 32%, which would miss. The 31 on bare oxides and graphite were 18% off, which passes (rev-vdW-DF2 was 29% off, and misses). The 20 prefactors of desorption were 1.5 decades off, mostly too high, which only just passes, but is no better than guessing one value for all. The 16 free-energy barriers to a first reaction on metals were 26% off, mostly too low, which misses (rev-vdW-DF2 was 26% off, mostly too low, and misses). The 14 free-energy barriers to a layer's decomposition on metals were 51% off, mostly too high, which misses, and is no better than guessing one value for all (rev-vdW-DF2 was 50% off, and misses). The worst was four times too high, in a perfect layer that left its fragments no free site, and 3 more layers gave no value. The 10 chances that a precursor reacts at a collision were 4.2 decades off, too high in 8, which misses, and is no better than guessing one value for all (rev-vdW-DF2 was 4.0 decades off, too high in 8, and misses). About half of those references are our estimates from the dose that saturates a face, whereas the calculation is for its best site. The 12 chances that H₂ or CH₄ reacts at a collision with a metal were 1.6 decades off, too high in 12, which passes (rev-vdW-DF2 was 1.0 decades off, too high in 10, and passes). The 43 full layers' densities were 27% off, which misses. On metals the outcome was right for 42 of 43 molecules that react on heating, and 18 of 27 that leave whole, which misses. Another 5 of its slowest cases hadn't ended. No rate was checked for a precursor of Mo, Ru or Hf, on a native oxide, or for any precursor on a layer. The SiOCH slab may not be in its lowest form. ", "definitions": "Energies are electronic ones, in eV, with no zero-point term. A binding energy, a top and a reaction energy count from the surface and the molecule apart, and are negative where they lie lower. A reaction's top is its highest saddle, or what stands in for one, and its products may lie higher still. Its barrier is that top above the whole molecule's bound state, as it's given. No barrier was searched between that state and the gas or a path's start, so the desorption barrier is taken as the binding's size. A reaction's values are those of the site where its path was followed, and its product may lie lower at another. A table of the fastest reaction's rates takes each method's own fastest at each temperature. But on a layer each reaction's way in from the gas was followed too, and gives the top where it's the harder step. A layer's loss counts from the intact layer, with any co-reactant apart. It's that of one of the better-held molecules, so a weaker one may go sooner, and the last ones later. A method that has no value for it is given r²SCAN+rVV10's in the fates. Those and the uptakes are a freshly dosed layer's, before any co-reactant. A star marks what is bound to the surface, and ·H a molecule or ligand that has taken up a hydrogen.", "rates": {"about": "Rates are by transition-state theory, from each named method's energies on r²SCAN+rVV10's structures, with a value for each temperature. The spread is the range of the methods' logarithms. rev-vdW-DF2 and optB88-vdW are close kin, so their agreement shows little. Gases are ideal, with their translation, rigid rotation, symmetry number and spin. Calculated vibrations are r²SCAN+rVV10's harmonic ones, of the whole molecule and of the surface's light atoms that it engages. A small imaginary one counts as real, and any under 50 cm⁻¹ is raised to that. Vibrations from the clean face are r²SCAN+rVV10's harmonic ones for the same sort of state without the inhibitor, so they leave out any entropy that crowding takes. Estimated vibrations come from a rule of ours, which turns a gas's rigid motions into soft vibrations and is fitted to calculated ones, so their prefactors are only typical ones. On 919 calculated states, most of them outside that fit, it misses the free energy's thermal part by 12% on average (about 13-fold in a rate at 280 °C), and by far more with bulky ligands, so it's shifted to match a like calculated state where there is one. Every site is taken to cover 0.2 nm², to match the calculated one, to ignore its neighbours and to trap each molecule that strikes it while it's empty. Desorption follows from that by detailed balance. “At once” marks a constant over kT/h, about 10¹³ s⁻¹, where this theory fails and no spread is given. A reaction's rate is how fast an unreacted site is converted for good, if that were its only reaction. A product can fall back until its by-product leaves, or until a further step uses it up, which is assumed to take a second. Only the time that a site spends unreacted is counted, so a rate can exceed that step's. A layer's group that leaves as a molecule counts as lost only once it's in the gas. An H atom that splits off an arriving molecule on a metal is assumed not to return. The rate includes the wait for a molecule, so it can't exceed the collisions, and methods that all reach that limit may still differ on the barrier. Tunnelling, other conformers and a weakly bound molecule's free gliding are left out, so the spread isn't the whole error. These are single steps on an ideal face, and not rates of growth.", "celsius": [150, 250, 350], "pressures_Pa": {"precursor": 10, "inhibitor": 100, "co-reactant": 100}}, "surfaces": {"Cu(111)": {"is": "bare Cu(111)", "work_function_eV": {"r²SCAN+rVV10": 4.93}}, "SiOCH": {"is": "methylated amorphous SiO₂ (a model of SiOCH), with 2.8 Si–CH₃ and 1.4 OH per nm²", "note": "This is one patch of 1.5 nm² of one glass, whose sites differ from each other and from other patches'. It has strained small rings, and hollows about 5 Å deep. Its methyls are all on top, where a real low-k film also has them inside, and often pores.", "slab's_band_edges_from_the_vacuum_eV": {"r²SCAN+rVV10": {"highest_filled": -7.73, "lowest_empty": -1.43}, "HSE06-D3(BJ)": {"highest_filled": -8.57, "lowest_empty": -1.24}}}}, "precursor_on_the_clean_surfaces": {"Cu(111)": {"cell": "0.88 nm², 64 atoms before the gas, 4×4 k-points and 540 eV", "whole_molecule": {"held_by": "9 bonds between its O and the face's Cu and 1 bond between its Ru and the face's Cu", "shortest_distances_Å": {"its O to the face's Cu": 1.97, "its Ru to the face's Cu": 2.66}, "its_most_stretched_bond": "Ru–O, by 14%", "bader_charge_of_the_bound_molecule_e": -1.94, "binding_energy_eV": {"r²SCAN+rVV10": -3.62, "rev-vdW-DF2": -2.58, "optB88-vdW": -2.7, "spread": "1.04 eV (29%)"}, "vibrations": "calculated", "desorption": {"log10_prefactor_per_second_at_250_C": 16.9, "log10_rate_constant_per_second": {"r²SCAN+rVV10": [-25.5, -17.4, -11.9], "rev-vdW-DF2": [-13.1, -7.3, -3.5], "optB88-vdW": [-14.5, -8.4, -4.4], "spread": [12.4, 10.1, 8.4]}}}, "fastest_reaction_by_r²SCAN+rVV10_at_250_C": {"equation": "RuO₄ → RuO₃* + O*", "doubts": ["Some of these results are doubtful; see the notes after them."], "sort": "scission of its Ru–O bond", "lengths_at_its_top_Å": {"Ru–O, parting": 2.71}, "bader_charge_of_the_gas's_atoms_at_its_end_e": -2.28, "reaction_energy_eV": {"r²SCAN+rVV10": -3.31, "rev-vdW-DF2": -2.19, "optB88-vdW": -2.28, "spread": "1.12 eV (34%)"}, "vibrations": "calculated", "log10_prefactor_per_second_at_250_C": 13.0, "notes_on_the_results": {"doubts": ["By r²SCAN+rVV10 at 250 °C its product mostly falls back, so its rate rests on the assumed further step, and would be higher if that is quicker, as when its parts move apart on the metal or one of them desorbs.", "One of its bonds parts where no saddle was located, so its saddle is that of another stage.", "Its reaction energy is that of a lower form of the product, to which no way was calculated."]}}}, "SiOCH": {"cell": "1.45 nm², 109 atoms before the gas, 1×1 k-points and 540 eV", "doubts": ["Some of these results are doubtful; see the notes after them."], "whole_molecule": {"held_by": "1 hydrogen bond between its O and the face's H", "shortest_distances_Å": {"its O to the face's H": 2.04}, "bader_charge_of_the_bound_molecule_e": -0.03, "binding_energy_eV": {"r²SCAN+rVV10": -0.6, "rev-vdW-DF2": -0.48, "optB88-vdW": -0.69, "HSE06-D3(BJ)": -0.7, "ωB97M-V": -0.58, "spread": "0.22 eV (37%)"}, "vibrations": "calculated", "desorption": {"log10_prefactor_per_second_at_250_C": 15.4, "log10_rate_constant_per_second": {"r²SCAN+rVV10": [9.5, 10.7, 11.4], "rev-vdW-DF2": [11.0, 11.9, 12.5], "optB88-vdW": [8.5, 9.8, 10.7], "HSE06-D3(BJ)": [8.4, 9.8, 10.6], "ωB97M-V": [9.8, 10.9, 11.6], "spread": [2.6, 2.1, 1.9]}}}, "fastest_reaction_by_r²SCAN+rVV10_at_250_C": {"equation": "C–H* + RuO₄ → C–(RuO₄·H)*", "doubts": ["Some of these results are doubtful; see the notes after them."], "sort": "addition of the face's C–H to two of its oxo ligands", "lengths_at_its_top_Å": {"C–H, parting": 1.49, "H–O, forming": 1.12, "O–C, forming": 2.27}, "bader_charge_of_the_gas's_atoms_at_its_end_e": -1.21, "reaction_energy_eV": {"r²SCAN+rVV10": -1.36, "rev-vdW-DF2": -1.07, "optB88-vdW": -1.23, "HSE06-D3(BJ)": -2.16, "ωB97M-V": -2.54, "spread": "1.47 eV (108%)"}, "vibrations": "calculated", "log10_prefactor_per_second_at_250_C": 11.5, "notes_on_the_results": {"doubts": ["Its reaction energy is that of a lower form of the product, to which no way was calculated."]}}, "other_reactions": [{"equation": "O–H* + RuO₄ → O–RuO₃(OH)*", "r²SCAN+rVV10": {"reaction_energy_eV": 0.54}, "notes_on_the_results": {"doubts": ["At 250 °C its product mostly falls back."]}}], "notes_on_the_results": {"doubts": ["The search for poses also met a reacted state at about -1.7 eV in r²SCAN+rVV10, below the bound molecule and every product on the surface that is given. No path to it is given, so the molecule may be held more firmly than these values and rates suggest."]}}}, "inhibitor_on_the_clean_surfaces": {"Cu(111)": {"cell": "0.88 nm², 64 atoms before the gas, 4×4 k-points and 540 eV", "whole_molecule": {"held_by": "1 bond between its O and the face's Cu", "shortest_distances_Å": {"its O to the face's Cu": 2.08}, "bader_charge_of_the_bound_molecule_e": -0.04, "binding_energy_eV": {"r²SCAN+rVV10": -0.83, "rev-vdW-DF2": -0.59, "optB88-vdW": -0.7, "spread": "0.24 eV (29%)"}, "vibrations": "calculated", "desorption": {"log10_prefactor_per_second_at_250_C": 16.8, "log10_rate_constant_per_second": {"r²SCAN+rVV10": [7.9, 9.6, 10.8], "rev-vdW-DF2": [10.8, 12.0, 12.7], "optB88-vdW": [9.5, 10.9, 11.8], "spread": [2.9, 2.4, 1.9]}}}, "fastest_reaction_by_r²SCAN+rVV10_at_250_C": {"equation": "tBuCOOH → O₂CtBu* + H*, by O–H scission", "doubts": ["Some of these results are doubtful; see the notes after them."], "sort": "scission of its O–H bond", "lengths_at_its_top_Å": {"O–H, parting": 1.44}, "bader_charge_of_the_gas's_atoms_at_its_end_e": -0.95, "reaction_energy_eV": {"r²SCAN+rVV10": -1.3, "rev-vdW-DF2": -0.85, "optB88-vdW": -0.96, "spread": "0.45 eV (35%)"}, "vibrations": "calculated", "log10_prefactor_per_second_at_250_C": 12.8, "notes_on_the_results": {"doubts": ["By r²SCAN+rVV10 at 250 °C its H could return within a second, so its rate holds only if that H is carried off."]}}, "other_reactions": [{"equation": "tBuCOOH → C₅H₉O₂* + H*, by C–H scission", "doubts": ["Some of these results are doubtful; see the notes after them."], "r²SCAN+rVV10": {"reaction_energy_eV": -0.01}, "notes_on_the_results": {"doubts": ["Its reaction energy is that of a lower form of the product, to which no way was calculated."]}}]}, "SiOCH": {"cell": "1.45 nm², 109 atoms before the gas, 1×1 k-points and 540 eV", "whole_molecule": {"held_by": "1 hydrogen bond between its O and the face's H and 1 hydrogen bond between its H and the face's O", "shortest_distances_Å": {"its O to the face's H": 1.71, "its H to the face's O": 2.11}, "bader_charge_of_the_bound_molecule_e": 0.02, "binding_energy_eV": {"r²SCAN+rVV10": -0.9, "rev-vdW-DF2": -0.82, "optB88-vdW": -1.05, "HSE06-D3(BJ)": -0.92, "ωB97M-V": -0.92, "spread": "0.23 eV (26%)"}, "vibrations": "calculated", "desorption": {"log10_prefactor_per_second_at_250_C": 17.6, "log10_rate_constant_per_second": {"r²SCAN+rVV10": [8.1, 10.0, 11.2], "rev-vdW-DF2": [9.1, 10.8, 11.9], "optB88-vdW": [6.4, 8.6, 10.0], "HSE06-D3(BJ)": [7.9, 9.8, 11.0], "ωB97M-V": [8.0, 9.8, 11.1], "spread": [2.7, 2.2, 1.9]}}}, "fastest_reaction_by_r²SCAN+rVV10_at_250_C": {"equation": "OH* + tBuCOOH → O₂CtBu* + H₂O", "sort": "condensation of its O–H with the face's O–H group", "lengths_at_its_top_Å": {"O–H, parting": 1.65, "Si–O, parting": 2.28, "H–O, forming": 0.99, "Si–O, forming": 1.67}, "reaction_energy_with_the_by_product_in_the_gas_eV": {"r²SCAN+rVV10": -0.14, "rev-vdW-DF2": -0.08, "optB88-vdW": -0.24, "HSE06-D3(BJ)": -0.17, "ωB97M-V": -0.21, "spread": "0.16 eV (114%)"}, "desorption_barrier_of_the_by_product_eV": {"r²SCAN+rVV10": 0.46, "rev-vdW-DF2": 0.44, "optB88-vdW": 0.51, "HSE06-D3(BJ)": 0.45, "ωB97M-V": 0.44, "spread": "0.07 eV (15%)"}, "vibrations": "calculated", "log10_prefactor_per_second_at_250_C": 12.1}, "other_reactions": [{"equation": "tBuCOOH → O₂CtBu* + H*, by O–H scission, opening one of the face's Si–O bonds", "r²SCAN+rVV10": {"reaction_energy_eV": -0.76}, "notes_on_the_results": {"doubts": ["At 250 °C its product mostly falls back."]}}, {"equation": "tBuCOOH → C₅H₁₀O₂(CH₃)*, with what it took from the face in brackets", "r²SCAN+rVV10": {"reaction_energy_eV": -0.87}}]}}, "inhibitor_layers": {"Cu(111)": {"form": "a layer of C₅H₉O₂ from tBuCOOH, held by O–Cu bonds (tBuCOOH → C₅H₉O₂* + ½ H₂)", "molecules_in_the_cell": 5, "molecules_per_nm2": 3.4, "height_Å": 5.7, "bonds_to_the_face": {"O–Cu": {"for_each_molecule": 2.0, "mean_Å": 1.98}}, "share_of_the_face_hidden_from_above": 0.88, "widest_opening_from_above_Å": 1.9, "widest_opening_with_one_missing_Å": 3.7, "energy_of_adding_the_first_eV": {"r²SCAN+rVV10": -0.93, "rev-vdW-DF2": -0.63, "optB88-vdW": -0.78, "spread": "0.30 eV (32%)"}, "loss_by_heat": {"equation": "C₅H₉O₂* → C₅H₉O* + O*", "doubts": ["An acid's layer on a metal may also decompose by C–H scission, which wasn't searched, and so may go far sooner than this.", "Some of these results are doubtful; see the notes after them."], "reaction_energy_eV": {"r²SCAN+rVV10": 1.45, "rev-vdW-DF2": 1.62, "optB88-vdW": 1.66, "spread": "0.21 eV (14%)"}, "vibrations": "calculated and estimated", "log10_rate_of_crossing_its_top_per_molecule_per_second": {"r²SCAN+rVV10": [-7.3, -3.4, -0.7], "rev-vdW-DF2": [-7.8, -3.8, -1.1], "optB88-vdW": [-8.4, -4.3, -1.5], "spread": [1.1, 0.9, 0.8]}, "notes_on_the_results": {"doubts": ["By r²SCAN+rVV10 at 250 °C its product mostly falls back, so its rate of crossing is an upper limit on its decomposing by this path.", "In C₅H₉O₂* → C₅H₉O* + O* nothing was followed to the gas. Its products lie where the path ended, which may be far above their lowest places. So the molecule may decompose nearly as fast as it crosses that top."]}}, "loss_by_H₂": {"equation": "C₅H₉O₂* + H₂ → tBuCOOH + H*", "reaction_energy_with_the_by_product_in_the_gas_eV": {"r²SCAN+rVV10": 0.62, "rev-vdW-DF2": 0.4, "optB88-vdW": 0.77, "spread": "0.37 eV (60%)"}, "vibrations": "calculated", "log10_rate_per_molecule_per_second": {"r²SCAN+rVV10": [-2.1, -1.1, -0.3], "rev-vdW-DF2": [-3.1, -1.8, -1.0], "optB88-vdW": [-3.9, -2.5, -1.6], "spread": [1.8, 1.4, 1.3]}}}, "SiOCH": {"form": "a layer of C₅H₉O₂ from tBuCOOH, held by O–Si bonds, in place of some of the face's OH (tBuCOOH + OH* → C₅H₉O₂* + H₂O)", "doubts": ["Some of these results are doubtful; see the notes after them."], "molecules_in_the_cell": 1, "molecules_per_nm2": 0.7, "height_Å": 3.3, "bonds_to_the_face": {"O–Si": {"for_each_molecule": 1.0, "mean_Å": 1.66}}, "share_of_the_face_hidden_from_above": 0.21, "widest_opening_from_above_Å": 10.5, "face's_protons_left_in_the_cell": {"O–H": 1}, "energy_of_adding_the_first_eV": {"r²SCAN+rVV10": -0.14, "rev-vdW-DF2": -0.08, "optB88-vdW": -0.24, "HSE06-D3(BJ)": -0.17, "ωB97M-V": -0.21, "spread": "0.16 eV (114%)"}, "loss_by_H₂": {"equation": "C₅H₉O₂* + H₂ → tBuCOOH + H*", "reaction_energy_with_the_by_product_in_the_gas_eV": {"r²SCAN+rVV10": 1.22, "rev-vdW-DF2": 1.07, "optB88-vdW": 1.28, "HSE06-D3(BJ)": 1.12, "ωB97M-V": 1.23, "spread": "0.21 eV (17%)"}, "vibrations": "calculated", "log10_rate_per_molecule_per_second": {"r²SCAN+rVV10": [-17.5, -13.6, -10.9], "rev-vdW-DF2": [-16.9, -13.0, -10.4], "optB88-vdW": [-17.8, -13.8, -11.1], "HSE06-D3(BJ)": [-17.3, -13.4, -10.8], "ωB97M-V": [-19.8, -15.4, -12.4], "spread": [2.9, 2.4, 2.0]}}, "notes_on_the_results": {"doubts": ["By r²SCAN+rVV10 this form wouldn't be taken up in 100 s at 100 Pa and then stay for a second, between 100 and 300 °C, so the layer may not form.", "Molecules in another form might fill that."]}}}, "precursor_on_a_full_layer": {"Cu(111)": {"cell": "1.48 nm², with 188 atoms in the slab and its layer, 2×2 k-points and a cutoff of 540 eV", "doubts": ["Some of these results are doubtful; see the notes after them."], "not_searched": ["No further reaction was searched, since in the learned potential the precursor reacts freely with the face itself."], "whole_molecule": {"held_by": "bonding of its O to the face's Cu and bonding of its Ru to the face's Cu", "shortest_distances_Å": {"its O to the face's Cu": 1.95}, "height_of_its_Ru_above_the_undisturbed_layer's_highest_heavy_atom_Å": -2.4, "bader_charge_of_the_bound_molecule_e": -2.02, "binding_energy_eV": {"r²SCAN+rVV10": -3.64, "rev-vdW-DF2": -2.31, "optB88-vdW": -2.5, "spread": "1.33 eV (37%)"}, "vibrations": "estimated", "desorption": {"log10_prefactor_per_second_at_250_C": 17.0, "log10_rate_constant_per_second": {"r²SCAN+rVV10": [-26.2, -17.9, -12.3], "rev-vdW-DF2": [-10.3, -5.1, -1.5], "optB88-vdW": [-12.6, -6.9, -3.1], "spread": [15.9, 12.8, 10.8]}}}, "notes_on_the_results": {"doubts": ["The search moved inhibitors by up to 3.6 Å across the face, and the energies include that. No barrier to those moves was calculated, so the layer may block more than this shows."]}}, "SiOCH": {"note": "These take the layer as given, though r²SCAN+rVV10 doesn't show it to stay at 150 or 250 °C.", "cell": "1.45 nm², with 123 atoms in the slab and its layer, 1×1 k-points and a cutoff of 540 eV", "not_searched": ["The clean face's reaction O–H* + RuO₄ → O–RuO₃(OH)* wasn't searched here."], "whole_molecule": {"held_by": "no bond or hydrogen bond, going by distances", "shortest_distances_Å": {"its Ru to the face's O": 3.28}, "height_of_its_Ru_above_the_undisturbed_layer's_highest_heavy_atom_Å": -3.2, "bader_charge_of_the_bound_molecule_e": -0.05, "binding_energy_eV": {"r²SCAN+rVV10": -0.61, "rev-vdW-DF2": -0.46, "optB88-vdW": -0.71, "HSE06-D3(BJ)": -0.68, "ωB97M-V": -0.6, "spread": "0.25 eV (41%)"}, "vibrations": "estimated", "desorption": {"log10_prefactor_per_second_at_250_C": 15.4, "log10_rate_constant_per_second": {"r²SCAN+rVV10": [9.4, 10.6, 11.3], "rev-vdW-DF2": [11.3, 12.1, 12.6], "optB88-vdW": [8.3, 9.7, 10.6], "HSE06-D3(BJ)": [8.7, 10.0, 10.8], "ωB97M-V": [9.6, 10.7, 11.4], "spread": [3.0, 2.4, 2.0]}}}, "fastest_reaction_by_r²SCAN+rVV10_at_250_C": {"equation": "[C₅H₈O₂]H* + RuO₄ → [C₅H₈O₂]ORuO₂(OH)*, where the inhibitor's group is in square brackets", "sort": "an attack at a C–H bond of the inhibitor's, whose carbon is bonded to C", "lengths_at_its_top_Å": {"C–H, parting": 1.49, "H–O, forming": 1.11, "C–O, forming": 2.28}, "reaction_energy_eV": {"r²SCAN+rVV10": -1.35, "rev-vdW-DF2": -0.97, "optB88-vdW": -1.16, "HSE06-D3(BJ)": -2.12, "ωB97M-V": -2.57, "spread": "1.60 eV (119%)"}, "vibrations": "calculated and estimated", "log10_prefactor_per_second_at_250_C": 11.6}, "other_reactions": [{"equation": "C–H* + RuO₄ → C–(RuO₄·H)*", "r²SCAN+rVV10": {"reaction_energy_eV": -0.83}}]}}, "precursor_on_a_layer_with_one_molecule_missing": {"Cu(111)": {"cell": "1.48 nm², with 172 atoms in the slab and its layer, 2×2 k-points and a cutoff of 540 eV", "doubts": ["Some of these results are doubtful; see the notes after them."], "not_searched": ["No further reaction was searched, since in the learned potential the precursor reacts freely with the face itself."], "whole_molecule": {"held_by": "bonding of its O to the face's Cu and bonding of its Ru to the face's Cu", "shortest_distances_Å": {"its O to the face's Cu": 1.96}, "height_of_its_Ru_above_the_undisturbed_layer's_highest_heavy_atom_Å": -2.4, "bader_charge_of_the_bound_molecule_e": -2.01, "binding_energy_eV": {"r²SCAN+rVV10": -4.1, "rev-vdW-DF2": -3.04, "optB88-vdW": -3.21, "spread": "1.06 eV (26%)"}, "vibrations": "estimated", "desorption": {"log10_prefactor_per_second_at_250_C": 17.0, "log10_rate_constant_per_second": {"r²SCAN+rVV10": [-31.6, -22.3, -16.0], "rev-vdW-DF2": [-19.1, -12.1, -7.5], "optB88-vdW": [-21.0, -13.7, -8.8], "spread": [12.5, 10.2, 8.5]}}}, "fastest_reaction_by_r²SCAN+rVV10_at_250_C": {"equation": "RuO₄ → RuO₃* + O*", "doubts": ["Some of these results are doubtful; see the notes after them."], "sort": "scission of its Ru–O bond", "lengths_at_its_top_Å": {"Ru–O, parting": 2.4}, "reaction_energy_eV": {"r²SCAN+rVV10": -3.44, "rev-vdW-DF2": -2.33, "optB88-vdW": -2.47, "spread": "1.11 eV (32%)"}, "vibrations": "from the clean face and estimated", "log10_prefactor_per_second_at_250_C": 13.2, "notes_on_the_results": {"doubts": ["By r²SCAN+rVV10 at 250 °C its product mostly falls back, so its rate rests on the assumed further step, and would be higher if that is quicker, as when its parts move apart on the metal or one of them desorbs.", "The search moved inhibitors by up to 2.3 Å across the face, and the energies include that. No barrier to those moves was calculated, so the layer may block more than this shows."]}}, "notes_on_the_results": {"doubts": ["The search moved inhibitors by up to 2.3 Å across the face, and the energies include that. No barrier to those moves was calculated, so the layer may block more than this shows."]}}, "SiOCH": "The cell holds one molecule, so this is the clean surface."}, "comparison": {"about": "These are calculated steps on ideal slabs, and no forecast of whether or where a film grows, even where the methods agree. A rule that we built on such steps called 22 of 50 published cases of selective deposition rightly (44%), where always saying “no selectivity” gets 25. What follows comes from the same states as the rates above. The precursor's uptake is how often an empty site gains it for at least a second. Where the bound molecule stays that long, every collision is assumed to count, less any that a calculated saddle before that state turns back. Otherwise it's the collisions times the chance of its likeliest reaction that leaves its central atom there. It has a range where a product can fall back or carry that atom off, or where the whole molecule, if it ignored its neighbours, would fill most sites but leaves within a second, as the further step that uses that state up takes a second or no time. Where r²SCAN+rVV10 has a by-product leave within that second, its calculated exit is the further step, and gives no range. By our own criterion the inhibitor stays where a lone molecule takes the layer's form within 100 s at 100 Pa, and then can't return to the gas within a second. A form that loses an H to a metal, or an acidic one to a bare metallic nitride's N or a metal's adsorbed O (whose hop to the metal is assumed), stays instead unless it's over 0.2 eV uphill in free energy, with that H adsorbed or gone as H₂ at 0.1 Pa, and always where we lack the H's energy. The layer is then taken to be complete, unless heat removes one of its molecules, or takes one over the top of a scission on a metal (other than a β hydrogen's), within a second, which may only thin it, and the precursor then has no rate. Nor has it where a form that wouldn't last crosses such a top, or loses one of two fragments other than H, sooner than it returns to the gas. Otherwise, where no form stays the surface is taken to be clean, though a few molecules may still break there, and where only another form does, whose layer wasn't calculated, the precursor has no rate. A layer is full by our own cut-off on what a further molecule gains, and a missing molecule's site is as it was before the inhibitor came. Further bonds, cross-links and reactions of a molecule's leftover ligands are left out, and only a few sorts of loss were searched. A form that has given off a by-product is assumed not to return, though on a hydroxylated oxide it might, by taking a neighbouring OH's proton.", "the_inhibitor's_fate": {"Cu(111)": {"note": "These leave out a possible way of decomposing, which wasn't searched.", "r²SCAN+rVV10": ["stays", "stays", "stays"], "rev-vdW-DF2": ["stays", "stays", "stays but may not fill its layer"], "optB88-vdW": ["stays", "stays", "stays"]}, "SiOCH": {"note": "These leave out its decomposition, which has no calculated rate.", "r²SCAN+rVV10": ["reacts too slowly to stay", "reacts too slowly to stay", "stays"], "rev-vdW-DF2": ["reacts too slowly to stay", "reacts too slowly to stay", "reacts too slowly to stay"], "optB88-vdW": ["stays", "stays", "stays"], "HSE06-D3(BJ)": ["reacts too slowly to stay", "reacts too slowly to stay", "reacts too slowly to stay"], "ωB97M-V": ["reacts too slowly to stay", "reacts too slowly to stay", "stays"]}}, "log10_of_the_precursor's_uptake_on_Cu(111)_over_that_on_SiOCH": {"without the inhibitor": {"r²SCAN+rVV10": [13.2, 11.5, 10.2], "rev-vdW-DF2": [13.8, 11.9, 10.6], "optB88-vdW": [12.0, 10.5, 9.5], "spread": [1.8, 1.4, 1.1]}}, "at_250_C": {"the inhibitor": "By r²SCAN+rVV10, on Cu(111) the inhibitor stays, and on SiOCH it reacts too slowly to stay. On Cu(111) the layer's form lasts only if the H that it loses is carried off. On Cu(111) H₂ removes a better-held molecule of the layer in about 10^1 s (C₅H₉O₂* + H₂ → tBuCOOH + H*, +0.6 eV). What that leaves can differ from the calculated gap. On Cu(111) the layer may decompose far sooner than calculated, by a scission that wasn't searched. On SiOCH the inhibitor would react in about 10^2.2 s, so a longer dose or a slightly lower barrier would leave some of it. By optB88-vdW, on SiOCH it stays.", "without the inhibitor": "By r²SCAN+rVV10, on Cu(111) the precursor binds by 3.6 eV and stays, and is assumed to be taken up at every collision, which is an upper limit, as any barrier on its way in is left out. On SiOCH the precursor is taken up by reacting (C–H* + RuO₄ → C–(RuO₄·H)*), at about 10^-7 s⁻¹. On SiOCH a reaction whose path wasn't found could be faster. Its calculated uptake is at least tenfold faster on Cu(111) by all 3 methods."}}, "run_times": {"about": "Measured hours of all the calculations that this pair draws on, most of which other records share. A card is a GPU.", "programs": ["dft", "dft", "PET-MAD-S 1.6.0", "simple-dftd3 1.7"], "r²SCAN+rVV10": {"core_hours": 1960.77}, "rev-vdW-DF2": {"core_hours": 174.59}, "optB88-vdW": {"core_hours": 218.19}, "HSE06-D3(BJ)": {"core_hours": 35.76, "card_hours": 0.13}, "ωB97M-V": {"core_hours": 67.47, "card_hours": 0.28}, "searches, and other runs": {"core_hours": 541.1, "card_hours": 0.21}}}